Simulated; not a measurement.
{"formula": "GeO2", "space_group": "P4_12_12", "property": "surface energy and band edges", "of": {"face": "(1 0 1)", "termination": "O, with O at 0.68 Å and Ge at 0.88 Å beneath it as cut"}, "method": {"name": "r²SCAN on a slab, with HSE06 for the band edges that are marked so", "program": "dft", "known_error": "In our tests on ten faces, ionisation energies were on average 0.4 eV off in HSE06 and 0.8 in r²SCAN, and up to 1.1 and 1.7 too low (MgO), and seven faces' affinities 0.3 and 0.4 eV off on average, and up to 0.9 and 1.2; the surface energy is untested."}, "notes": ["The cut parts groups that share a corner in the crystal, and leaves the bridging O on only one of them. Such a face may bond again in a way that wasn't found, and lie much lower.", "The band edges are the crystal's own, and leave out the face's states in the gap.", "The cut breaks 4.6 Ge–O (1.75 Å) bonds per nm², for the two new faces together.", "The slab is bare and stoichiometric. A learned potential (PET-OMat) chose its cut and starting positions, from which r²SCAN relaxed it, with its middle held. A reconstruction may have been missed.", "The remaining notes are on the crystal's structure and ground state.", "The gap in r²SCAN is typically 20 to 30% too narrow, by our tests."], "caution": "Some of these results are doubtful; see the notes after them.", "structure": {"cell": {"a": 4.98, "c": 7.11}, "sites": [["Ge", "4a", 0.1742, 0.1742, 0], ["O", "8b", 0.1671, 0.7742, 0.4573]], "relaxed_in": "r²SCAN", "starting_structure": "a calculated one from the Materials Project", "slab": {"atoms": 60, "thickness_A": 20.4, "surface_cell": {"a": 4.98, "b": 8.68, "gamma": 90.0}}}, "values": {"surface_energy_J_per_m2": 0.99, "ionisation_energy_eV": 8.73, "electron_affinity_eV": 4.54, "ionisation_energy_hse06_eV": 9.65, "electron_affinity_hse06_eV": 4.2, "gap_at_face_eV": 3.24, "filled_surface_states_above_valence_top_eV": 0.69, "empty_surface_states_below_conduction_bottom_eV": 0.27, "tensile_surface_stress_averaged_over_directions_N_per_m": 0.5, "outer_atoms_move_out_from_slab_middle_A": {"O": -0.98}}, "ground_state": {"method": "r²SCAN", "program": "dft", "energy_above_hull_meV_per_atom": 72, "magnetic_order": "none"}, "notes_on_the_results": {"notes": ["Relaxing forms new Ge–O bonds of 1.89 Å in place of severed ones.", "It moves O atoms by up to 1.6 Å, so the values are of a face that has rearranged, and may no longer end as it was cut.", "The gap at the face isn't converged with thickness: a thinner slab's is at most 2.84 eV.", "The remaining notes are on the crystal's structure and ground state.", "The crystal lies 72 meV per atom above another structure of this formula, one from the Materials Project in space group P4_2/mnm."]}, "run_times": {"this_property": ["The learned potential PET-OMat, first guess at the structure, which DFT may not use (12 atoms): 8 s on 4 vCPUs (AMD EPYC).", "The learned potential PET-OMat, screening and relaxations of candidate slabs, 3 runs (at most 128 atoms): from 1.9 min (1 face) to 15 min (14 faces) on 16 vCPUs (AMD EPYC), summing to 20 min.", "r²SCAN relaxation in a fixed cell, 8 runs (cell with vacuum): from 15 s (24 atoms, 16 k-points, 6 steps) to 40 s (60 atoms, 12 k-points, 7 steps) on 16 vCPUs, summing to 3.3 min.", "r²SCAN single point, 6 runs (cell with vacuum): from 13 s (36 atoms, 15 k-points) to 23 s (60 atoms, 15 k-points) on 16 vCPUs (AMD EPYC), summing to 1.7 min.", "r²SCAN single point, 9 runs: from 7 s (12 atoms, 75 k-points) to 28 s (36 atoms, 6 k-points, cell with vacuum) on 4 vCPUs (AMD EPYC), summing to 2.5 min.", "r²SCAN single point with band energies, 4 runs (cell with vacuum): from 33 s (36 atoms, 25 k-points, bands at 28 k-points) to 50 s (60 atoms, 15 k-points, bands at 22 k-points) on 16 vCPUs (AMD EPYC), summing to 2.5 min.", "r²SCAN single point with band energies, 2 runs (12 atoms, bands at 1 k-point): 6 s (32 k-points) and 6 s (75 k-points) on 4 vCPUs (AMD EPYC).", "HSE06 single point (12 atoms, 32 k-points): 9 s on 16 vCPUs (AMD EPYC).", "HSE06 single point, 4 runs (cell with vacuum): from 24 s (24 atoms, 9 k-points) to 57 s (36 atoms, 6 k-points) on 16 vCPUs (AMD EPYC), summing to 2.5 min.", "Together these used 8.2 vCPU-hours.", "These runs were for 4 cuts of its faces together."]}}